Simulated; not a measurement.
{"formula": "MgCdTe2", "space_group": "Pmn2_1", "property": "Seebeck coefficient against doping and temperature", "of": {"carriers": "holes"}, "method": {"name": "Boltzmann equation at a constant relaxation time, on HSE06's bands with spin–orbit coupling, as our own script fitted them to its levels and r²SCAN's", "program": "The DFT code and BoltzTraP2 26.3.1"}, "notes": ["BoltzTraP2 interpolated the bands from 123 k-points that symmetry leaves distinct, and misses further points near the edges by about 2 meV.", "Each mass is that of one parabolic band with as many holes and the same conductivity or Seebeck coefficient.", "The values without an axis are for grains of all orientations side by side.", "While one sign of carrier conducts, the coefficient depends on how the relaxation time changes with energy, and not on its length. The second set of values has scattering in proportion to the density of states, which in doped crystals missed measurements by more, nearly always falling short, and sometimes had the wrong sign.", "The highest power factor is sought among the dopings of 10¹⁷ to 10²¹ per cm³ that give the coefficient the carriers' own sign, and leave the Fermi level within 0.5 eV of the gap.", "Doping only moves the Fermi level in the static crystal's bands, which is crude at 10²¹ per cm³. Phonon drag and polarons are left out, and whether the crystal can be so doped or so heated isn't calculated.", "The remaining notes are on the crystal's structure and ground state.", "The gap in r²SCAN+rVV10 is typically 20 to 30% too narrow, by our tests.", "With spin–orbit coupling a gap in r²SCAN+rVV10 is usually too narrow, so it needn't be nearer the real one than the gap without."], "caution": "Some of these results are doubtful; see the notes after them.", "structure": {"cell": {"a": 4.587, "b": 7.908, "c": 7.498}, "sites": [["Mg", "2a", 0, 0.0815, 0], ["Cd", "2a", 0, 0.4142, 0.4996], ["Te", "2a", 0, 0.0777, 0.372], ["Te", "2a", 0, 0.4134, 0.8768]], "relaxed_in": "r²SCAN+rVV10", "starting_structure": "a calculated one from the Alexandria database"}, "values": {"net_doping_per_cm3": [1e+18, 1e+19, 1e+20, 1e+21], "seebeck_coefficient_microvolt_per_K": {"300 K": [460, 273, 131, 35], "600 K": [589, 393, 211, 68], "900 K": [650, 453, 261, 96]}, "seebeck_coefficient_with_scattering_by_density_of_states_microvolt_per_K": {"300 K": [355, 173, 71, 22], "600 K": [493, 299, 139, 40], "900 K": [569, 373, 192, 58]}, "seebeck_coefficient_by_axis_microvolt_per_K": {"a": {"300 K": [434, 247, 115, 36], "600 K": [570, 374, 200, 69], "900 K": [641, 444, 256, 98]}, "b": {"300 K": [470, 283, 135, 30], "600 K": [591, 394, 209, 62], "900 K": [646, 448, 255, 89]}, "c": {"300 K": [509, 318, 149, 37], "600 K": [615, 417, 226, 70], "900 K": [665, 467, 272, 97]}}, "conductivity_over_relaxation_time_1e18_per_ohm_m_s": {"300 K": [0.039, 0.37, 3.2, 28], "600 K": [0.033, 0.33, 3.1, 27], "900 K": [0.03, 0.3, 3.0, 26]}, "conductivity_over_relaxation_time_by_axis_1e18_per_ohm_m_s": {"a": {"300 K": [0.062, 0.57, 4.1, 32], "600 K": [0.043, 0.42, 3.8, 32], "900 K": [0.037, 0.37, 3.5, 30]}, "b": {"300 K": [0.029, 0.28, 2.6, 20], "600 K": [0.026, 0.26, 2.5, 20], "900 K": [0.024, 0.24, 2.3, 19]}, "c": {"300 K": [0.026, 0.27, 3.0, 31], "600 K": [0.03, 0.3, 3.1, 30], "900 K": [0.03, 0.3, 3.0, 29]}}, "fermi_level_below_the_valence_band_top_eV": {"300 K": [-0.07, 0.0, 0.08, 0.31], "600 K": [-0.21, -0.09, 0.05, 0.3], "900 K": [-0.37, -0.19, 0.0, 0.29]}, "conductivity_mass_in_electron_masses": {"300 K": [0.72, 0.76, 0.87, 1.0], "600 K": [0.86, 0.86, 0.9, 1.0], "900 K": [0.93, 0.93, 0.95, 1.1]}, "seebeck_mass_in_electron_masses": {"300 K": [0.77, 0.82, 1.1, 1.2], "600 K": [1.0, 1.1, 1.1, 1.2], "900 K": [1.1, 1.1, 1.2, 1.1]}, "highest_power_factor_over_relaxation_time_1e10_W_per_m_K2_s": {"300 K": 5.9, "600 K": 17, "900 K": 28}, "doping_at_that_power_factor_per_cm3": {"300 K": 2e+20, "600 K": 3e+20, "900 K": 4e+20}, "seebeck_coefficient_at_that_power_factor_microvolt_per_K": {"300 K": 100, "600 K": 132, "900 K": 148}, "gap_of_these_bands_eV": 2.11}, "ground_state": {"method": "r²SCAN+rVV10", "program": "dft", "energy_above_hull_meV_per_atom": 3, "magnetic_order": "none"}, "notes_on_the_results": {"notes": ["The bands are r²SCAN's, corrected by a fit to HSE06's own levels at 39 k-points. Near the edges the fit misses a point that is left out of it by about 1 meV, on average.", "The bands have a gap of 2.11 eV, against a gap of 1.83 eV in r²SCAN with spin–orbit coupling.", "Within 0.3 eV of their top, the valence bands have maxima at Γ (one valley) and at Γ (one valley, 0.07 eV lower)."], "on_the_method": {"known_error": "In our only tests with gaps over 1 eV in r²SCAN, on three oxides and TiCoSb, whose gaps reach 2.2 eV, it fell short of all 14 measured coefficients, typically by a third."}}, "run_times": {"this_property": ["r²SCAN single point, 2 runs (8 atoms): 7 s (45 k-points) and 14 s (144 k-points) on 4 vCPUs (AMD EPYC).", "r²SCAN single point with band energies, 2 runs (8 atoms, 45 k-points): 6 s (bands at 4 k-points) and 11 s (bands at 48 k-points) on 4 vCPUs (AMD EPYC).", "r²SCAN+SOC single point with band energies, 6 runs (8 atoms, 45 k-points): from 14 s (bands at 9 k-points) to 27 s (bands at 34 k-points) on 16 vCPUs (AMD EPYC), summing to 2.0 min.", "Gaussian-process model of a hybrid's correction to the bands, 3 runs: 2 to 3 s each on 4 vCPUs (AMD EPYC), summing to 7 s.", "HSE06+SOC single point with band energies, 2 runs (8 atoms, 16 k-points, light settings): 5.3 min (bands at 18 k-points) and 9.5 min (bands at 12 k-points) on 16 vCPUs (AMD EPYC).", "BoltzTraP2, band interpolation and Boltzmann transport (8 atoms, 14 bands, 123 irreducible k-points): 12 s on 4 vCPUs (AMD EPYC).", "BoltzTraP2, band interpolation and search for valleys (8 atoms, 14 bands, 123 irreducible k-points): 8 s on 4 vCPUs (AMD EPYC).", "Together these used 4.6 vCPU-hours."]}}